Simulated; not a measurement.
{"formula": "BaAg4Zn2", "space_group": "I4/mmm", "property": "orbital make-up of the electronic states", "method": {"name": "r²SCAN, with Löwdin's projections of the states", "program": "our DFT code", "known_error": "In our tests on 61 crystals, our DFT code and VASP agreed within 0.05 eV on a centre and 1 point on a share nine times in ten, but another choice of orbitals often changes a share by 10 to 60% of itself, and typically moves a centre by 0.1 eV, or by 0.3 for an early metal's d and 0.7 for a metal's p."}, "notes": ["Our DFT code projects the states on free atoms' orbitals, made orthogonal by Löwdin's method, and our own script averages over energy, so counts and shares are approximate.", "A shell's centre is the mean energy of the middle 80% of its filled states, over all its element's atoms, and its marks are the means around their 10% and 90% points. Its count includes its share of the bonds, so a formally empty shell has one too.", "In our tests against measurement (in arXiv:1505.05245 and arXiv:2007.11150), r²SCAN put the d states of Zn and Cd 1.6 to 3.2 eV too high.", "Energies are from the Fermi level, and states are counted down to −12 eV, or −17 for Ba 5p and Zn 3d. A shell may have gaps between its marks, so its centre is a mean and needn't be a level. Weight in a distant band can pull a mark far out, and the centre too.", "Densities of states are of both spins, and are converged to about 5%, except beside narrow peaks and in dips. Those at the Fermi level are averaged over about 0.1 eV, so beside a steep edge they take in its tail.", "The empty d shell of Ba is projected on for the shares, and not for the counts.", "The d shell of Ba is wide enough to take in part of the neighbours' states, so its weight at the Fermi level can be too high.", "These states are calculated without spin–orbit coupling, which would split Ba 5p."], "caution": "Some of these results are doubtful; see the notes after them.", "structure": {"cell": {"a": 7.21, "c": 5.464}, "sites": [["Ba", "2a", 0, 0, 0], ["Ag", "8h", 0.3061, 0.3061, 0], ["Zn", "4d", 0, 0.5, 0.25]], "relaxed_in": "r²SCAN", "starting_structure": "a calculated one from the Alexandria database"}, "values": {"filled_shells": {"Ba 5p": {"electrons_per_atom": 6.0, "centre_eV": -13.73, "lower_mark_eV": -13.8, "upper_mark_eV": -12.7}, "Ag 4d": {"electrons_per_atom": 9.9, "centre_eV": -5.04, "lower_mark_eV": -5.9, "upper_mark_eV": -4.1}, "Zn 3d": {"electrons_per_atom": 10.0, "centre_eV": -7.42, "lower_mark_eV": -7.7, "upper_mark_eV": -7.0}}, "states_at_the_fermi_level_per_eV_per_atom": 0.3, "mean_states_per_eV_per_atom_in_ranges_from_the_fermi_level": {"−1.5 to 0 eV": 0.3, "−0.3 to 0 eV": 0.32, "0 to 0.3 eV": 0.3, "0 to 1.5 eV": 0.35}, "shares_at_the_fermi_level_percent": {"Ba 5d": 36, "Ag 4d": 5, "the rest": 58}, "states_at_the_fermi_level_per_eV_per_atom_of_its_element": {"Ba 5d": 0.76, "Ag 4d": 0.029, "Zn 3d": 0.005}}, "ground_state": {"method": "r²SCAN", "program": "our DFT code", "energy_above_hull_meV_per_atom": 86, "magnetic_order": "none"}, "notes_on_the_results": {"notes": ["Within 1.5 eV of the Fermi level the density of states, per eV and atom and averaged over about 0.1 eV, is highest (0.45) at +0.50 eV. Within 1.5 eV of the Fermi level it is lowest (0.21) at −1.00 eV.", "The rest of the states lies in shells that aren't named, such as most elements' outer s, or in no orbital, as between the atoms. At the Fermi level it is so large that the named shells are a poor description. Most metals' empty p shells aren't projected on, so their neighbours' counts and shares take in part of that weight."]}, "run_times": {"this_property": ["Our DFT code, r²SCAN single point with density of states, 2 runs (7 atoms, 8×8×8 k-mesh, 15×15×15 k-mesh for the density of states): 13 to 14 s each on 16 vCPUs (AMD EPYC).", "Of these, the runs added for the analysis of the shells (methods run: r²SCAN) used 3.5 vCPU-minutes.", "Of these, the runs added for the analysis of the Fermi level (methods run: r²SCAN) used 3.7 vCPU-minutes.", "A calculation may also rest on runs that weren't added for it."]}}